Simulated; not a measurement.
{"material": "amorphous Nb₁O₁.₈₂N₀.₄₅ on 4H-SiC", "family": "amorphous insulators on GaN and silicon carbide", "design": {"channel": "4H-SiC", "host": "Nb", "guest": null, "share": 0.4, "nitrogen": 0.2}, "what": "one periodic stack of amorphous Nb₁O₁.₈₂N₀.₄₅ and 4H-SiC(0001), with two interfaces", "formula": "Nb29C120H24N15O62Si120", "method": "Quenched from the melt with the learned potential PET-MAD, and partly relaxed in r²SCAN with the channel's inner planes held. The barriers use this stack's line-up, HSE06 edges for the channel, and dielectric-dependent PBE0 edges for the vibrating glass. The channel is two mirrored halves, whose backs are capped with hydrogen and face each other across a gap.", "check_against_measurements": {"summary": "Barriers for holes were compared with 18 photoemission values from three groups, mostly of simple oxides on GaN. A change of insulator within one group's values was 0.63 eV off, against 1.03 eV for predicting no change, but among the metal oxides alone it was hardly better than predicting no change. Barriers for electrons failed the same check (1.6 eV off, no better than no change), and oxynitrides, the interface's own dipole and the other properties are unchecked.", "properties": {"barrier for holes": {"bar": "missed, with an error in a change of 0.63 eV, where 0.5 was allowed and predicting no change gives 1.03", "least_change_taken_as_resolved": "0.65 eV"}}, "failed": {"barrier for electrons": "an error in a change of 1.63 eV, against a bar of 0.50 and 1.60 for predicting no change"}}, "known_limit": "Against 12 measured cases on GaN and SiC, ten of this method's conduction edges were within about 0.8 eV, as often high as low. MgO's was about 3 eV too low, and that of an oxide of Al and Ti 1.5 eV too high. So a change in the barrier for electrons between insulators was no better than predicting none.", "caveats": ["By our own rule, a cell is partly crystallised if its cations' strongest Bragg peak is over half a perfect crystal's. Glassy ones have 0.15 to 0.4 of it, and some lie between.", "The hybrid's gaps of these glasses can miss those of real films by about 2 eV either way. Silica's is 9.9 eV against a measured 8.9 (Afanas'ev and Stesmans, 2000), and MgO's barriers on GaN are 2.3 eV for holes and 0.1 for electrons, against a measured 1.2 and 2.8 (Supardan and colleagues, 2019)."], "quench_ps": 13.8, "partly_crystallised": false, "strongest_bragg_peak_of_the_cations": 0.274, "barriers_ev": {"electrons": -0.579, "holes": 1.183}, "r2scan_gap_at_one_k_point_ev": 1.711, "largest_force_left_ev_angstrom": 0.12, "structure_from_learned_potential": {"lattice_angstrom": [[9.228, 5.328, 0.0], [-9.228, 5.328, 0.0], [0.0, 0.0, 46.19]], "sites_fractional": [["Si", 0.0033, 0.5013, 0.593], ["Si", 0.1684, 0.8332, 0.5932], ["Si", 0.0005, 0.0012, 0.5933], ["Si", 0.167, 0.3326, 0.5929], ["Si", 0.3336, 0.6711, 0.595], ["Si", 0.3316, 0.1666, 0.5928], ["Si", 0.505, 0.5045, 0.5948], ["Si", 0.671, 0.8376, 0.5927], ["Si", 0.5047, 0.0085, 0.5928], ["Si", 0.6678, 0.3351, 0.5958], ["Si", 0.8368, 0.6689, 0.5926], ["Si", 0.8407, 0.1732, 0.5942], ["C", 0.1681, 0.6675, 0.5794], ["C", 0.3341, 0.0014, 0.5794], ["C", 0.167, 0.1673, 0.5791], ["C", 0.3362, 0.5031, 0.5817], ["C", 0.5017, 0.8369, 0.5808], ["C", 0.5011, 0.3349, 0.5809], ["C", 0.6689, 0.669, 0.5794], ["C", 0.8361, 0.0048, 0.5796], ["C", 0.6735, 0.173, 0.5803], ["C", 0.8346, 0.4999, 0.5803], ["C", 0.0025, 0.8354, 0.5798], ["C", 0.0039, 0.3364, 0.5791], ["Si", 0.1669, 0.6666, 0.5388], ["Si", 0.3332, 0.0001, 0.5388], ["Si", 0.1665, 0.1666, 0.5386], ["Si", 0.334, 0.5007, 0.5396], ["Si", 0.4999, 0.8338, 0.5393], ["Si", 0.5005, 0.3338, 0.5395], ["Si", 0.6668, 0.6667, 0.5388], ["Si", 0.8338, 0.0012, 0.5389], ["Si", 0.6684, 0.1684, 0.5393], ["Si", 0.8332, 0.4993, 0.5392], ["Si", 0.0004, 0.8337, 0.5389], ["Si", 0.0004, 0.3337, 0.5387], ["C", 0.1667, 0.5, 0.5253], ["C", 0.3333, 0.8333, 0.5253], ["C", 0.1667, 1.0, 0.5253], ["C", 0.3333, 0.3333, 0.5253], ["C", 0.5, 0.6667, 0.5253], ["C", 0.5, 0.1667, 0.5253], ["C", 0.6667, 0.5, 0.5253], ["C", 0.8333, 0.8333, 0.5253], ["C", 0.6667, 1.0, 0.5253], ["C", 0.8333, 0.3333, 0.5253], ["C", 0.0, 0.6667, 0.5253], ["C", 0.0, 0.1667, 0.5253], ["Si", 0.1667, 0.5, 0.4843], ["Si", 0.3333, 0.8333, 0.4843], ["Si", 0.1667, 1.0, 0.4843], ["Si", 0.3333, 0.3333, 0.4843], ["Si", 0.5, 0.6667, 0.4843], ["Si", 0.5, 0.1667, 0.4843], ["Si", 0.6667, 0.5, 0.4843], ["Si", 0.8333, 0.8333, 0.4843], ["Si", 0.6667, 1.0, 0.4843], ["Si", 0.8333, 0.3333, 0.4843], ["Si", 0.0, 0.6667, 0.4843], ["Si", 0.0, 0.1667, 0.4843], ["C", 0.1667, 0.6667, 0.4706], ["C", 0.3333, 0.0, 0.4706], ["C", 0.1667, 0.1667, 0.4706], ["C", 0.3333, 0.5, 0.4706], ["C", 0.5, 0.8333, 0.4706], ["C", 0.5, 0.3333, 0.4706], ["C", 0.6667, 0.6667, 0.4706], ["C", 0.8333, 0.0, 0.4706], ["C", 0.6667, 0.1667, 0.4706], ["C", 0.8333, 0.5, 0.4706], ["C", 0.0, 0.8333, 0.4706], ["C", 0.0, 0.3333, 0.4706], ["Si", 0.1667, 0.6667, 0.4298], ["Si", 0.3333, 0.0, 0.4298], ["Si", 0.1667, 0.1667, 0.4298], ["Si", 0.3333, 0.5, 0.4298], ["Si", 0.5, 0.8333, 0.4298], ["Si", 0.5, 0.3333, 0.4298], ["Si", 0.6667, 0.6667, 0.4298], ["Si", 0.8333, 0.0, 0.4298], ["Si", 0.6667, 0.1667, 0.4298], ["Si", 0.8333, 0.5, 0.4298], ["Si", 0.0, 0.8333, 0.4298], ["Si", 0.0, 0.3333, 0.4298], ["C", 1.0, 0.5, 0.4163], ["C", 0.1667, 0.8333, 0.4163], ["C", 0.0, 0.0, 0.4163], ["C", 0.1667, 0.3333, 0.4163], ["C", 0.3333, 0.6667, 0.4163], ["C", 0.3333, 0.1667, 0.4163], ["C", 0.5, 0.5, 0.4163], ["C", 0.6667, 0.8333, 0.4163], ["C", 0.5, 1.0, 0.4163], ["C", 0.6667, 0.3333, 0.4163], ["C", 0.8333, 0.6667, 0.4163], ["C", 0.8333, 0.1667, 0.4163], ["Si", 1.0, 0.5, 0.3753], ["Si", 0.1667, 0.8333, 0.3753], ["Si", 0.0, 0.0, 0.3753], ["Si", 0.1667, 0.3333, 0.3753], ["Si", 0.3333, 0.6667, 0.3753], ["Si", 0.3333, 0.1667, 0.3753], ["Si", 0.5, 0.5, 0.3753], ["Si", 0.6667, 0.8333, 0.3753], ["Si", 0.5, 1.0, 0.3753], ["Si", 0.6667, 0.3333, 0.3753], ["Si", 0.8333, 0.6667, 0.3753], ["Si", 0.8333, 0.1667, 0.3753], ["C", 0.1667, 0.6667, 0.3616], ["C", 0.3333, 0.0, 0.3616], ["C", 0.1667, 0.1667, 0.3616], ["C", 0.3333, 0.5, 0.3616], ["C", 0.5, 0.8333, 0.3616], ["C", 0.5, 0.3333, 0.3616], ["C", 0.6667, 0.6667, 0.3616], ["C", 0.8333, 0.0, 0.3616], ["C", 0.6667, 0.1667, 0.3616], ["C", 0.8333, 0.5, 0.3616], ["C", 0.0, 0.8333, 0.3616], ["C", 0.0, 0.3333, 0.3616], ["H", 0.1667, 0.6667, 0.3384], ["H", 0.3333, 0.0, 0.3384], ["H", 0.1667, 0.1667, 0.3384], ["H", 0.3333, 0.5, 0.3384], ["H", 0.5, 0.8333, 0.3384], ["H", 0.5, 0.3333, 0.3384], ["H", 0.6667, 0.6667, 0.3384], ["H", 0.8333, 0.0, 0.3384], ["H", 0.6667, 0.1667, 0.3384], ["H", 0.8333, 0.5, 0.3384], ["H", 0.0, 0.8333, 0.3384], ["H", 0.0, 0.3333, 0.3384], ["Si", 0.0027, 0.5051, 0.0003], ["Si", 0.1662, 0.8358, 0.0007], ["Si", 0.9972, 0.0014, 0.0006], ["Si", 0.1679, 0.3344, 0.9995], ["Si", 0.3387, 0.6736, 0.9991], ["Si", 0.3321, 0.1681, 0.9987], ["Si", 0.5022, 0.5034, 0.9994], ["Si", 0.6656, 0.8387, 0.0007], ["Si", 0.496, 0.0008, 0.0001], ["Si", 0.6654, 0.3398, 0.9979], ["Si", 0.8329, 0.6716, 0.0007], ["Si", 0.8336, 0.1718, 0.0012], ["C", 0.1701, 0.6707, 0.0134], ["C", 0.3323, 0.0029, 0.0138], ["C", 0.1659, 0.1673, 0.0134], ["C", 0.3343, 0.5035, 0.0123], ["C", 0.5006, 0.8378, 0.0143], ["C", 0.4985, 0.3349, 0.0129], ["C", 0.6664, 0.6714, 0.0138], ["C", 0.8327, 0.0038, 0.0143], ["C", 0.6648, 0.1709, 0.0121], ["C", 0.8336, 0.5034, 0.0131], ["C", 0.9997, 0.836, 0.0136], ["C", 0.0018, 0.3371, 0.0133], ["Si", 0.1676, 0.6674, 0.0544], ["Si", 0.3332, 0.0007, 0.0545], ["Si", 0.1669, 0.1668, 0.0543], ["Si", 0.3336, 0.5006, 0.0539], ["Si", 0.4999, 0.8339, 0.0548], ["Si", 0.4996, 0.3333, 0.0539], ["Si", 0.6664, 0.6673, 0.0545], ["Si", 0.8332, 0.0005, 0.0549], ["Si", 0.666, 0.1676, 0.054], ["Si", 0.833, 0.5003, 0.0542], ["Si", 1.0, 0.8338, 0.0546], ["Si", 0.0006, 0.334, 0.0544], ["C", 0.1667, 0.5, 0.068], ["C", 0.3333, 0.8333, 0.068], ["C", 0.1667, 1.0, 0.068], ["C", 0.3333, 0.3333, 0.068], ["C", 0.5, 0.6667, 0.068], ["C", 0.5, 0.1667, 0.068], ["C", 0.6667, 0.5, 0.068], ["C", 0.8333, 0.8333, 0.068], ["C", 0.6667, 1.0, 0.068], ["C", 0.8333, 0.3333, 0.068], ["C", 0.0, 0.6667, 0.068], ["C", 0.0, 0.1667, 0.068], ["Si", 0.1667, 0.5, 0.109], ["Si", 0.3333, 0.8333, 0.109], ["Si", 0.1667, 1.0, 0.109], ["Si", 0.3333, 0.3333, 0.109], ["Si", 0.5, 0.6667, 0.109], ["Si", 0.5, 0.1667, 0.109], ["Si", 0.6667, 0.5, 0.109], ["Si", 0.8333, 0.8333, 0.109], ["Si", 0.6667, 1.0, 0.109], ["Si", 0.8333, 0.3333, 0.109], ["Si", 0.0, 0.6667, 0.109], ["Si", 0.0, 0.1667, 0.109], ["C", 0.1667, 0.6667, 0.1227], ["C", 0.3333, 0.0, 0.1227], ["C", 0.1667, 0.1667, 0.1227], ["C", 0.3333, 0.5, 0.1227], ["C", 0.5, 0.8333, 0.1227], ["C", 0.5, 0.3333, 0.1227], ["C", 0.6667, 0.6667, 0.1227], ["C", 0.8333, 0.0, 0.1227], ["C", 0.6667, 0.1667, 0.1227], ["C", 0.8333, 0.5, 0.1227], ["C", 0.0, 0.8333, 0.1227], ["C", 0.0, 0.3333, 0.1227], ["Si", 0.1667, 0.6667, 0.1635], ["Si", 0.3333, 0.0, 0.1635], ["Si", 0.1667, 0.1667, 0.1635], ["Si", 0.3333, 0.5, 0.1635], ["Si", 0.5, 0.8333, 0.1635], ["Si", 0.5, 0.3333, 0.1635], ["Si", 0.6667, 0.6667, 0.1635], ["Si", 0.8333, 0.0, 0.1635], ["Si", 0.6667, 0.1667, 0.1635], ["Si", 0.8333, 0.5, 0.1635], ["Si", 0.0, 0.8333, 0.1635], ["Si", 0.0, 0.3333, 0.1635], ["C", 1.0, 0.5, 0.177], ["C", 0.1667, 0.8333, 0.177], ["C", 0.0, 0.0, 0.177], ["C", 0.1667, 0.3333, 0.177], ["C", 0.3333, 0.6667, 0.177], ["C", 0.3333, 0.1667, 0.177], ["C", 0.5, 0.5, 0.177], ["C", 0.6667, 0.8333, 0.177], ["C", 0.5, 1.0, 0.177], ["C", 0.6667, 0.3333, 0.177], ["C", 0.8333, 0.6667, 0.177], ["C", 0.8333, 0.1667, 0.177], ["Si", 1.0, 0.5, 0.218], ["Si", 0.1667, 0.8333, 0.218], ["Si", 0.0, 0.0, 0.218], ["Si", 0.1667, 0.3333, 0.218], ["Si", 0.3333, 0.6667, 0.218], ["Si", 0.3333, 0.1667, 0.218], ["Si", 0.5, 0.5, 0.218], ["Si", 0.6667, 0.8333, 0.218], ["Si", 0.5, 1.0, 0.218], ["Si", 0.6667, 0.3333, 0.218], ["Si", 0.8333, 0.6667, 0.218], ["Si", 0.8333, 0.1667, 0.218], ["C", 0.1667, 0.6667, 0.2317], ["C", 0.3333, 0.0, 0.2317], ["C", 0.1667, 0.1667, 0.2317], ["C", 0.3333, 0.5, 0.2317], ["C", 0.5, 0.8333, 0.2317], ["C", 0.5, 0.3333, 0.2317], ["C", 0.6667, 0.6667, 0.2317], ["C", 0.8333, 0.0, 0.2317], ["C", 0.6667, 0.1667, 0.2317], ["C", 0.8333, 0.5, 0.2317], ["C", 0.0, 0.8333, 0.2317], ["C", 0.0, 0.3333, 0.2317], ["H", 0.1667, 0.6667, 0.2549], ["H", 0.3333, 0.0, 0.2549], ["H", 0.1667, 0.1667, 0.2549], ["H", 0.3333, 0.5, 0.2549], ["H", 0.5, 0.8333, 0.2549], ["H", 0.5, 0.3333, 0.2549], ["H", 0.6667, 0.6667, 0.2549], ["H", 0.8333, 0.0, 0.2549], ["H", 0.6667, 0.1667, 0.2549], ["H", 0.8333, 0.5, 0.2549], ["H", 0.0, 0.8333, 0.2549], ["H", 0.0, 0.3333, 0.2549], ["O", 0.9771, 0.9967, 0.9649], ["O", 0.846, 0.5327, 0.9174], ["Nb", 0.0797, 0.8941, 0.7614], ["O", 0.5123, 0.0445, 0.6269], ["N", 0.2567, 0.5383, 0.7408], ["O", 0.0074, 0.148, 0.9163], ["O", 0.4752, 0.9869, 0.9644], ["O", 0.8382, 0.1715, 0.9651], ["Nb", 0.0395, 0.5841, 0.9263], ["O", 0.8427, 0.2745, 0.684], ["O", 0.7156, 0.8032, 0.8352], ["N", 0.0211, 0.519, 0.7954], ["N", 0.1567, 0.7704, 0.7499], ["O", 0.1538, 0.3154, 0.6285], ["O", 0.5586, 0.5906, 0.8044], ["O", 0.4742, 0.8527, 0.8502], ["O", 0.5583, 0.5396, 0.7519], ["O", 0.4375, 0.5877, 0.8526], ["N", 0.1814, 0.0587, 0.7392], ["O", 0.887, 0.4044, 0.8533], ["O", 0.365, 0.6985, 0.9639], ["O", 0.4343, 0.9711, 0.9126], ["O", 0.667, 0.3619, 0.9628], ["Nb", 0.2859, 0.5097, 0.7034], ["Nb", 0.9976, 0.5636, 0.8364], ["N", 0.5284, 0.1925, 0.6973], ["O", 0.362, 0.7204, 0.6922], ["N", 0.5314, 0.9504, 0.738], ["O", 0.9065, 0.681, 0.8384], ["O", 0.7362, 0.2398, 0.7411], ["Nb", 0.8203, 0.9053, 0.66], ["O", 0.8841, 0.8166, 0.7839], ["O", 0.9971, 0.493, 0.7401], ["Nb", 0.5353, 0.4133, 0.7851], ["O", 0.7669, 0.4906, 0.7358], ["O", 0.316, 0.1599, 0.6286], ["O", 0.343, 0.6886, 0.7975], ["O", 0.866, 0.1963, 0.6297], ["N", 0.9979, 0.0029, 0.6305], ["Nb", 0.8387, 0.4042, 0.7717], ["O", 0.6121, 0.462, 0.692], ["O", 0.0802, 0.4707, 0.9077], ["O", 0.1334, 0.3159, 0.6795], ["O", 0.1984, 0.0489, 0.9128], ["Nb", 0.1902, 0.6264, 0.7679], ["Nb", 0.5595, 0.8443, 0.7088], ["O", 0.6264, 0.9054, 0.7937], ["Nb", 0.3279, 0.8338, 0.8774], ["O", 0.1749, 0.7776, 0.9104], ["O", 0.1786, 0.6755, 0.8569], ["O", 0.4771, 0.2645, 0.7561], ["O", 0.1731, 0.3225, 0.9643], ["O", 0.1711, 0.821, 0.6282], ["Nb", 0.1396, 0.1537, 0.6562], ["O", 0.8256, 0.6773, 0.9648], ["N", 0.3263, 0.3666, 0.9075], ["N", 0.656, 0.3479, 0.6336], ["O", 0.6908, 0.9573, 0.6796], ["Nb", 0.6893, 0.5324, 0.9396], ["O", 0.5044, 0.6227, 0.7023], ["O", 0.3239, 0.6813, 0.6301], ["O", 0.5291, 0.5184, 0.6304], ["O", 0.5255, 0.512, 0.9645], ["O", 0.4686, 0.0451, 0.7959], ["Nb", 0.235, 0.7473, 0.6604], ["O", 0.163, 0.837, 0.965], ["Nb", 0.2873, 0.9842, 0.9376], ["O", 0.9114, 0.7569, 0.7297], ["O", 0.6895, 0.8449, 0.6276], ["Nb", 0.987, 0.642, 0.7151], ["Nb", 0.6167, 0.0472, 0.7731], ["O", 0.3205, 0.9879, 0.8569], ["Nb", 0.7773, 0.6994, 0.8132], ["N", 0.1696, 0.9655, 0.7996], ["Nb", 0.509, 0.7419, 0.8229], ["Nb", 0.4416, 0.1122, 0.6587], ["Nb", 0.6852, 0.5164, 0.6523], ["Nb", 0.2096, 0.2255, 0.9322], ["O", 0.8608, 0.5197, 0.6838], ["N", 0.6233, 0.5991, 0.9076], ["O", 0.8342, 0.6645, 0.6279], ["Nb", 0.4455, 0.5607, 0.893], ["O", 0.776, 0.2312, 0.7917], ["O", 0.009, 0.4932, 0.6287], ["O", 0.2753, 0.1288, 0.6794], ["O", 0.9855, 0.0431, 0.6824], ["O", 0.3288, 0.3514, 0.7157], ["Nb", 0.5034, 0.8479, 0.9362], ["Nb", 0.6783, 0.6308, 0.7213], ["O", 0.1287, 0.5373, 0.6801], ["O", 0.7007, 0.8175, 0.7298], ["Nb", 0.3539, 0.1978, 0.7214], ["O", 0.015, 0.5149, 0.9654], ["N", 0.4109, 0.7204, 0.9049], ["Nb", 0.9936, 0.3532, 0.6576], ["N", 0.3727, 0.9336, 0.6729], ["N", 0.7283, 0.4791, 0.7951], ["O", 0.1, 0.7673, 0.6863], ["O", 0.769, 0.7313, 0.6775], ["Nb", 0.3368, 0.0711, 0.8185], ["O", 0.6919, 0.9637, 0.9165], ["Nb", 0.8546, 0.0428, 0.9404], ["O", 0.4059, 0.2753, 0.8143], ["O", 0.666, 0.8586, 0.9648], ["N", 0.3193, 0.1525, 0.9611], ["Nb", 0.7203, 0.3302, 0.7061]]}, "structure_after_r2scan": {"lattice_angstrom": [[9.228, 5.328, 0.0], [-9.228, 5.328, 0.0], [0.0, 0.0, 46.19]], "sites_fractional": [["Si", 0.0005, 0.4965, 0.593], ["Si", 0.1725, 0.8324, 0.5949], ["Si", 0.9978, 0.9972, 0.5927], ["Si", 0.1641, 0.3273, 0.5934], ["Si", 0.3316, 0.664, 0.5948], ["Si", 0.33, 0.1636, 0.5934], ["Si", 0.5026, 0.4998, 0.5939], ["Si", 0.6689, 0.8327, 0.5925], ["Si", 0.5036, 0.0053, 0.5922], ["Si", 0.6673, 0.3328, 0.5943], ["Si", 0.8349, 0.6657, 0.593], ["Si", 0.8358, 0.1671, 0.5922], ["C", 0.1668, 0.665, 0.5803], ["C", 0.3334, 0.9993, 0.5797], ["C", 0.1656, 0.1638, 0.5793], ["C", 0.3334, 0.4978, 0.5814], ["C", 0.4995, 0.8327, 0.581], ["C", 0.4985, 0.3307, 0.5805], ["C", 0.6676, 0.6655, 0.5793], ["C", 0.8334, 0.9997, 0.579], ["C", 0.6705, 0.1689, 0.5793], ["C", 0.8347, 0.4988, 0.58], ["C", 0.0037, 0.8322, 0.5808], ["C", 0.002, 0.3326, 0.579], ["Si", 0.1666, 0.6666, 0.5392], ["Si", 0.3327, 0.9997, 0.5389], ["Si", 0.1664, 0.1661, 0.5387], ["Si", 0.3332, 0.4995, 0.5395], ["Si", 0.4995, 0.8329, 0.5393], ["Si", 0.4997, 0.3327, 0.5393], ["Si", 0.6667, 0.6661, 0.5388], ["Si", 0.8334, 0.0001, 0.5385], ["Si", 0.6676, 0.1677, 0.5387], ["Si", 0.8334, 0.4995, 0.5391], ["Si", 0.0011, 0.833, 0.5393], ["Si", 0.0004, 0.3333, 0.5385], ["C", 0.1667, 0.5, 0.5253], ["C", 0.3333, 0.8333, 0.5253], ["C", 0.1667, 1.0, 0.5253], ["C", 0.3333, 0.3333, 0.5253], ["C", 0.5, 0.6667, 0.5253], ["C", 0.5, 0.1667, 0.5253], ["C", 0.6667, 0.5, 0.5253], ["C", 0.8333, 0.8333, 0.5253], ["C", 0.6667, 1.0, 0.5253], ["C", 0.8333, 0.3333, 0.5253], ["C", 0.0, 0.6667, 0.5253], ["C", 0.0, 0.1667, 0.5253], ["Si", 0.1667, 0.5, 0.4843], ["Si", 0.3333, 0.8333, 0.4843], ["Si", 0.1667, 1.0, 0.4843], ["Si", 0.3333, 0.3333, 0.4843], ["Si", 0.5, 0.6667, 0.4843], ["Si", 0.5, 0.1667, 0.4843], ["Si", 0.6667, 0.5, 0.4843], ["Si", 0.8333, 0.8333, 0.4843], ["Si", 0.6667, 1.0, 0.4843], ["Si", 0.8333, 0.3333, 0.4843], ["Si", 0.0, 0.6667, 0.4843], ["Si", 0.0, 0.1667, 0.4843], ["C", 0.1667, 0.6667, 0.4706], ["C", 0.3333, 0.0, 0.4706], ["C", 0.1667, 0.1667, 0.4706], ["C", 0.3333, 0.5, 0.4706], ["C", 0.5, 0.8333, 0.4706], ["C", 0.5, 0.3333, 0.4706], ["C", 0.6667, 0.6667, 0.4706], ["C", 0.8333, 0.0, 0.4706], ["C", 0.6667, 0.1667, 0.4706], ["C", 0.8333, 0.5, 0.4706], ["C", 0.0, 0.8333, 0.4706], ["C", 0.0, 0.3333, 0.4706], ["Si", 0.1667, 0.6667, 0.4298], ["Si", 0.3333, 0.0, 0.4298], ["Si", 0.1667, 0.1667, 0.4298], ["Si", 0.3333, 0.5, 0.4298], ["Si", 0.5, 0.8333, 0.4298], ["Si", 0.5, 0.3333, 0.4298], ["Si", 0.6667, 0.6667, 0.4298], ["Si", 0.8333, 0.0, 0.4298], ["Si", 0.6667, 0.1667, 0.4298], ["Si", 0.8333, 0.5, 0.4298], ["Si", 0.0, 0.8333, 0.4298], ["Si", 0.0, 0.3333, 0.4298], ["C", 1.0, 0.5, 0.4163], ["C", 0.1667, 0.8333, 0.4163], ["C", 0.0, 0.0, 0.4163], ["C", 0.1667, 0.3333, 0.4163], ["C", 0.3333, 0.6667, 0.4163], ["C", 0.3333, 0.1667, 0.4163], ["C", 0.5, 0.5, 0.4163], ["C", 0.6667, 0.8333, 0.4163], ["C", 0.5, 1.0, 0.4163], ["C", 0.6667, 0.3333, 0.4163], ["C", 0.8333, 0.6667, 0.4163], ["C", 0.8333, 0.1667, 0.4163], ["Si", 1.0, 0.5, 0.3753], ["Si", 0.1667, 0.8333, 0.3753], ["Si", 0.0, 0.0, 0.3753], ["Si", 0.1667, 0.3333, 0.3753], ["Si", 0.3333, 0.6667, 0.3753], ["Si", 0.3333, 0.1667, 0.3753], ["Si", 0.5, 0.5, 0.3753], ["Si", 0.6667, 0.8333, 0.3753], ["Si", 0.5, 1.0, 0.3753], ["Si", 0.6667, 0.3333, 0.3753], ["Si", 0.8333, 0.6667, 0.3753], ["Si", 0.8333, 0.1667, 0.3753], ["C", 0.1667, 0.6667, 0.3616], ["C", 0.3333, 0.0, 0.3616], ["C", 0.1667, 0.1667, 0.3616], ["C", 0.3333, 0.5, 0.3616], ["C", 0.5, 0.8333, 0.3616], ["C", 0.5, 0.3333, 0.3616], ["C", 0.6667, 0.6667, 0.3616], ["C", 0.8333, 0.0, 0.3616], ["C", 0.6667, 0.1667, 0.3616], ["C", 0.8333, 0.5, 0.3616], ["C", 0.0, 0.8333, 0.3616], ["C", 0.0, 0.3333, 0.3616], ["H", 0.1667, 0.6667, 0.3384], ["H", 0.3333, 0.0, 0.3384], ["H", 0.1667, 0.1667, 0.3384], ["H", 0.3333, 0.5, 0.3384], ["H", 0.5, 0.8333, 0.3384], ["H", 0.5, 0.3333, 0.3384], ["H", 0.6667, 0.6667, 0.3384], ["H", 0.8333, 0.0, 0.3384], ["H", 0.6667, 0.1667, 0.3384], ["H", 0.8333, 0.5, 0.3384], ["H", 0.0, 0.8333, 0.3384], ["H", 0.0, 0.3333, 0.3384], ["Si", 0.0011, 0.502, 0.0003], ["Si", 0.1644, 0.8323, 0.001], ["Si", 0.9955, 0.999, 0.0005], ["Si", 0.1664, 0.3314, 0.9996], ["Si", 0.3368, 0.6698, 0.9995], ["Si", 0.3306, 0.1647, 0.9989], ["Si", 0.5007, 0.5003, 0.9997], ["Si", 0.6642, 0.8353, 0.0008], ["Si", 0.495, 0.9975, 0.9998], ["Si", 0.6635, 0.3359, 0.9984], ["Si", 0.8312, 0.6679, 0.0003], ["Si", 0.832, 0.1688, 0.0009], ["C", 0.1683, 0.6676, 0.0134], ["C", 0.3312, 0.9997, 0.0137], ["C", 0.1646, 0.1647, 0.0134], ["C", 0.3329, 0.5004, 0.0124], ["C", 0.4994, 0.8349, 0.0143], ["C", 0.497, 0.332, 0.0131], ["C", 0.6656, 0.6687, 0.0137], ["C", 0.8313, 0.0014, 0.0142], ["C", 0.6636, 0.1677, 0.0121], ["C", 0.8323, 0.5006, 0.0131], ["C", 0.998, 0.8333, 0.0134], ["C", 0.0003, 0.3342, 0.0132], ["Si", 0.1674, 0.6669, 0.0544], ["Si", 0.3331, 0.0002, 0.0545], ["Si", 0.1666, 0.1662, 0.0543], ["Si", 0.3333, 0.5, 0.054], ["Si", 0.4998, 0.8336, 0.0547], ["Si", 0.4992, 0.3327, 0.054], ["Si", 0.6663, 0.6669, 0.0545], ["Si", 0.8329, 0.0002, 0.0548], ["Si", 0.6657, 0.1669, 0.054], ["Si", 0.8328, 0.4999, 0.0541], ["Si", 0.9995, 0.8332, 0.0545], ["Si", 0.0002, 0.3334, 0.0543], ["C", 0.1667, 0.5, 0.068], ["C", 0.3333, 0.8333, 0.068], ["C", 0.1667, 1.0, 0.068], ["C", 0.3333, 0.3333, 0.068], ["C", 0.5, 0.6667, 0.068], ["C", 0.5, 0.1667, 0.068], ["C", 0.6667, 0.5, 0.068], ["C", 0.8333, 0.8333, 0.068], ["C", 0.6667, 1.0, 0.068], ["C", 0.8333, 0.3333, 0.068], ["C", 0.0, 0.6667, 0.068], ["C", 0.0, 0.1667, 0.068], ["Si", 0.1667, 0.5, 0.109], ["Si", 0.3333, 0.8333, 0.109], ["Si", 0.1667, 1.0, 0.109], ["Si", 0.3333, 0.3333, 0.109], ["Si", 0.5, 0.6667, 0.109], ["Si", 0.5, 0.1667, 0.109], ["Si", 0.6667, 0.5, 0.109], ["Si", 0.8333, 0.8333, 0.109], ["Si", 0.6667, 1.0, 0.109], ["Si", 0.8333, 0.3333, 0.109], ["Si", 0.0, 0.6667, 0.109], ["Si", 0.0, 0.1667, 0.109], ["C", 0.1667, 0.6667, 0.1227], ["C", 0.3333, 0.0, 0.1227], ["C", 0.1667, 0.1667, 0.1227], ["C", 0.3333, 0.5, 0.1227], ["C", 0.5, 0.8333, 0.1227], ["C", 0.5, 0.3333, 0.1227], ["C", 0.6667, 0.6667, 0.1227], ["C", 0.8333, 0.0, 0.1227], ["C", 0.6667, 0.1667, 0.1227], ["C", 0.8333, 0.5, 0.1227], ["C", 0.0, 0.8333, 0.1227], ["C", 0.0, 0.3333, 0.1227], ["Si", 0.1667, 0.6667, 0.1635], ["Si", 0.3333, 0.0, 0.1635], ["Si", 0.1667, 0.1667, 0.1635], ["Si", 0.3333, 0.5, 0.1635], ["Si", 0.5, 0.8333, 0.1635], ["Si", 0.5, 0.3333, 0.1635], ["Si", 0.6667, 0.6667, 0.1635], ["Si", 0.8333, 0.0, 0.1635], ["Si", 0.6667, 0.1667, 0.1635], ["Si", 0.8333, 0.5, 0.1635], ["Si", 0.0, 0.8333, 0.1635], ["Si", 0.0, 0.3333, 0.1635], ["C", 1.0, 0.5, 0.177], ["C", 0.1667, 0.8333, 0.177], ["C", 0.0, 0.0, 0.177], ["C", 0.1667, 0.3333, 0.177], ["C", 0.3333, 0.6667, 0.177], ["C", 0.3333, 0.1667, 0.177], ["C", 0.5, 0.5, 0.177], ["C", 0.6667, 0.8333, 0.177], ["C", 0.5, 1.0, 0.177], ["C", 0.6667, 0.3333, 0.177], ["C", 0.8333, 0.6667, 0.177], ["C", 0.8333, 0.1667, 0.177], ["Si", 1.0, 0.5, 0.218], ["Si", 0.1667, 0.8333, 0.218], ["Si", 0.0, 0.0, 0.218], ["Si", 0.1667, 0.3333, 0.218], ["Si", 0.3333, 0.6667, 0.218], ["Si", 0.3333, 0.1667, 0.218], ["Si", 0.5, 0.5, 0.218], ["Si", 0.6667, 0.8333, 0.218], ["Si", 0.5, 1.0, 0.218], ["Si", 0.6667, 0.3333, 0.218], ["Si", 0.8333, 0.6667, 0.218], ["Si", 0.8333, 0.1667, 0.218], ["C", 0.1667, 0.6667, 0.2317], ["C", 0.3333, 0.0, 0.2317], ["C", 0.1667, 0.1667, 0.2317], ["C", 0.3333, 0.5, 0.2317], ["C", 0.5, 0.8333, 0.2317], ["C", 0.5, 0.3333, 0.2317], ["C", 0.6667, 0.6667, 0.2317], ["C", 0.8333, 0.0, 0.2317], ["C", 0.6667, 0.1667, 0.2317], ["C", 0.8333, 0.5, 0.2317], ["C", 0.0, 0.8333, 0.2317], ["C", 0.0, 0.3333, 0.2317], ["H", 0.1667, 0.6667, 0.2549], ["H", 0.3333, 0.0, 0.2549], ["H", 0.1667, 0.1667, 0.2549], ["H", 0.3333, 0.5, 0.2549], ["H", 0.5, 0.8333, 0.2549], ["H", 0.5, 0.3333, 0.2549], ["H", 0.6667, 0.6667, 0.2549], ["H", 0.8333, 0.0, 0.2549], ["H", 0.6667, 0.1667, 0.2549], ["H", 0.8333, 0.5, 0.2549], ["H", 0.0, 0.8333, 0.2549], ["H", 0.0, 0.3333, 0.2549], ["O", 0.9761, 0.9955, 0.9648], ["O", 0.8304, 0.5094, 0.9168], ["Nb", 0.0587, 0.849, 0.7623], ["O", 0.5133, 0.0419, 0.6267], ["N", 0.2133, 0.462, 0.7423], ["O", 0.997, 0.1359, 0.9163], ["O", 0.4739, 0.9812, 0.964], ["O", 0.8328, 0.1658, 0.9647], ["Nb", 0.0229, 0.5611, 0.9255], ["O", 0.8181, 0.2547, 0.6816], ["O", 0.6908, 0.7553, 0.8328], ["N", 0.9972, 0.4766, 0.7936], ["N", 0.1348, 0.7279, 0.7499], ["O", 0.1451, 0.3025, 0.629], ["O", 0.5281, 0.5397, 0.8034], ["O", 0.4467, 0.8088, 0.848], ["O", 0.5265, 0.4988, 0.7498], ["O", 0.4235, 0.5522, 0.8532], ["N", 0.1592, 0.0171, 0.7403], ["O", 0.8861, 0.3531, 0.8518], ["O", 0.361, 0.6907, 0.9641], ["O", 0.4169, 0.9475, 0.9126], ["O", 0.6608, 0.3517, 0.9631], ["Nb", 0.2531, 0.4625, 0.7041], ["Nb", 0.9798, 0.5173, 0.8354], ["N", 0.5019, 0.1595, 0.6927], ["O", 0.308, 0.6755, 0.7016], ["N", 0.5086, 0.9157, 0.7374], ["O", 0.8633, 0.6084, 0.8385], ["O", 0.7037, 0.2126, 0.7376], ["Nb", 0.8053, 0.8818, 0.6611], ["O", 0.8582, 0.753, 0.7836], ["O", 0.9708, 0.458, 0.7376], ["Nb", 0.5009, 0.3656, 0.7819], ["O", 0.7479, 0.4654, 0.7338], ["O", 0.3092, 0.15, 0.6295], ["O", 0.3163, 0.6387, 0.7962], ["O", 0.8511, 0.1812, 0.6278], ["N", 0.9892, 0.9956, 0.6301], ["Nb", 0.8143, 0.3651, 0.7682], ["O", 0.5932, 0.4336, 0.6904], ["O", 0.0631, 0.4452, 0.9077], ["O", 0.0935, 0.2735, 0.6796], ["O", 0.1855, 0.032, 0.9138], ["Nb", 0.1651, 0.5772, 0.7672], ["Nb", 0.5185, 0.8106, 0.7063], ["O", 0.5989, 0.8596, 0.7928], ["Nb", 0.3059, 0.799, 0.8777], ["O", 0.1568, 0.7515, 0.9091], ["O", 0.1566, 0.6436, 0.8565], ["O", 0.4504, 0.2254, 0.7519], ["O", 0.1707, 0.3173, 0.9644], ["O", 0.1971, 0.8336, 0.6308], ["Nb", 0.1265, 0.1265, 0.6562], ["O", 0.8227, 0.6692, 0.9644], ["N", 0.3179, 0.3496, 0.9087], ["N", 0.6669, 0.3522, 0.6314], ["O", 0.6799, 0.9286, 0.6808], ["Nb", 0.6824, 0.521, 0.9401], ["O", 0.47, 0.5877, 0.6999], ["O", 0.3165, 0.659, 0.6303], ["O", 0.5213, 0.5081, 0.6295], ["O", 0.5224, 0.5065, 0.9647], ["O", 0.453, 0.0141, 0.7953], ["Nb", 0.2294, 0.7122, 0.6617], ["O", 0.161, 0.8307, 0.9651], ["Nb", 0.2825, 0.9774, 0.9384], ["O", 0.8955, 0.7303, 0.7284], ["O", 0.6833, 0.8356, 0.6275], ["Nb", 0.9706, 0.6163, 0.7137], ["Nb", 0.5962, 0.006, 0.7728], ["O", 0.3086, 0.958, 0.8574], ["Nb", 0.745, 0.64, 0.8126], ["N", 0.146, 0.9103, 0.801], ["Nb", 0.4853, 0.6988, 0.8221], ["Nb", 0.4059, 0.0503, 0.6585], ["Nb", 0.6746, 0.5038, 0.6511], ["Nb", 0.196, 0.2104, 0.9331], ["O", 0.8456, 0.5013, 0.6825], ["N", 0.6179, 0.5877, 0.9077], ["O", 0.8292, 0.6633, 0.6285], ["Nb", 0.4368, 0.5418, 0.8936], ["O", 0.7669, 0.1874, 0.7862], ["O", 0.0046, 0.4833, 0.6288], ["O", 0.2353, 0.0499, 0.6786], ["O", 0.9745, 0.0063, 0.6831], ["O", 0.3017, 0.3005, 0.7092], ["Nb", 0.4948, 0.8355, 0.9361], ["Nb", 0.652, 0.6026, 0.7203], ["O", 0.1135, 0.5038, 0.6784], ["O", 0.6645, 0.7791, 0.7288], ["Nb", 0.321, 0.1465, 0.7185], ["O", 0.0123, 0.5097, 0.9653], ["N", 0.4015, 0.7043, 0.9045], ["Nb", 0.9732, 0.3267, 0.6555], ["N", 0.4, 0.8834, 0.6739], ["N", 0.6931, 0.4226, 0.7919], ["O", 0.0931, 0.7413, 0.6853], ["O", 0.7443, 0.704, 0.6784], ["Nb", 0.3156, 0.0298, 0.8184], ["O", 0.6824, 0.9509, 0.9165], ["Nb", 0.8449, 0.0328, 0.9406], ["O", 0.3694, 0.2262, 0.8108], ["O", 0.6633, 0.852, 0.9649], ["N", 0.316, 0.1453, 0.9613], ["Nb", 0.6943, 0.3069, 0.7029]]}, "definitions": "The barrier for holes is the channel's valence edge less the insulator's, and that for electrons is the insulator's conduction edge less the channel's. By our own rule, the glass's valence edge passes over one filled level for every 20 anions, which in oxides usually puts it 0.2 to 0.7 eV under the highest, and with nitrogen can put it further. Its conduction edge passes over up to as many empty levels that are spread over fewer than ten atoms.", "run_times": ["r²SCAN and HSE06 on the channel's crystal (8 atoms): 8 s on 16 vCPUs (Intel Xeon).", "melt, quench and vibrations of the glass with PET-MAD, 6 runs (101 atoms): 862 to 1,415 s each on 4 vCPUs (AMD EPYC, Intel Xeon).", "r²SCAN relaxation of the glass in the DFT code, 6 runs (101 atoms): 266 to 658 s each on 16 vCPUs (AMD EPYC).", "levels of the glass in the DFT code, once with HSE06 and twice with dielectric-dependent PBE0, 6 runs (101 atoms): 251 to 495 s each on 16 vCPUs (AMD EPYC, Intel Xeon).", "melt and quench of the insulator on the channel with PET-MAD, 10 runs (274 atoms): 786 to 1,863 s each on 16 vCPUs (AMD EPYC, Intel Xeon).", "r²SCAN relaxation of the stack in the DFT code, 10 runs (370 atoms): 234 to 941 s each on 16 vCPUs (AMD EPYC, Intel Xeon)."]}